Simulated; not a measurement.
{"formula": "C13H12ClNO2", "space_group": "P-1", "property": "relaxed structure and formation energy", "method": {"name": "r²SCAN+rVV10", "program": "dft", "known_error": "On molecular and organic crystals with hydrogen in our tests, none with a Hubbard U, it put 14 formation energies 0.1 eV per atom below their measured enthalpies, and made volumes 5% too small, on average. Its competing phases and elements may have used any of our builds. Put on one zero, their energies agreed within 0.13 meV per atom in nine of ten, but about one magnetic run in fifty ended in another state."}, "notes": ["The hull is built from a list of measured and predicted phases of these elements, in the same method. Most of those were relaxed by a learned potential and then loosely by DFT, which in a few left the potential's cell as it was.", "The formation energy leaves out zero-point energy, which matters with so much hydrogen.", "The cohesive energy is relative to free atoms, and not to free molecules.", "An organic compound can lie far above the hull and still keep, since its bonds change only over high barriers.", "The groups are judged by their atoms' distances, and leave out bonds to metals.", "A label such as C1 counts that element's sites, in the structure's order.", "The formation energy is relative to graphite, H₂ molecules, O₂ molecules, N₂ molecules and Cl₂ molecules.", "Our list of phases has no other structure of this formula, so none was compared.", "In a crystal of molecules, the gap in r²SCAN+rVV10 was typically 35 to 45% narrower than by G₀W₀ in our tests."], "structure": {"cell": {"a": 5.925, "b": 7.167, "c": 13.072, "alpha": 96.8, "beta": 90.3, "gamma": 95.97}, "sites": [["C", "2i", 0.0217, 0.3499, 0.2151], ["C", "2i", 0.0828, 0.295, 0.0321], ["C", "2i", 0.0878, 0.8652, 0.1609], ["C", "2i", 0.1099, 0.4077, 0.3222], ["C", "2i", 0.1378, 0.2232, 0.8484], ["C", "2i", 0.1451, 0.791, 0.9793], ["C", "2i", 0.1612, 0.3672, 0.1322], ["C", "2i", 0.2038, 0.7324, 0.8067], ["C", "2i", 0.2202, 0.3007, 0.9444], ["C", "2i", 0.227, 0.8726, 0.0776], ["C", "2i", 0.2461, 0.8697, 0.4472], ["C", "2i", 0.2795, 0.2296, 0.7542], ["C", "2i", 0.2967, 0.6668, 0.4338], ["H", "2i", 0.0645, 0.8776, 0.4382], ["H", "2i", 0.15, 0.9307, 0.2362], ["H", "2i", 0.2282, 0.3363, 0.708], ["H", "2i", 0.2121, 0.5869, 0.4909], ["H", "2i", 0.2564, 0.0945, 0.7051], ["H", "2i", 0.2968, 0.9343, 0.5247], ["H", "2i", 0.3348, 0.4307, 0.1445], ["H", "2i", 0.3362, 0.9514, 0.3918], ["H", "2i", 0.3947, 0.3641, 0.9544], ["H", "2i", 0.3974, 0.9453, 0.0849], ["H", "2i", 0.4596, 0.2638, 0.7734], ["H", "2i", 0.4785, 0.6521, 0.4361], ["O", "2i", 0.0929, 0.3058, 0.39], ["O", "2i", 0.2109, 0.5844, 0.332], ["N", "2i", 0.2857, 0.7977, 0.8974], ["Cl", "2i", 0.3973, 0.7377, 0.7058]], "relaxed_in": "r²SCAN+rVV10", "before_relaxation": {"source": "a measured one from the Crystallography Open Database", "space_group": "P-1", "cell": {"a": 6.039, "b": 7.299, "c": 13.432, "alpha": 98.24, "beta": 90.12, "gamma": 96.43}, "sites": [["C", "2i", 0.0237, 0.3513, 0.2133], ["C", "2i", 0.0801, 0.2949, 0.0349], ["C", "2i", 0.0919, 0.8631, 0.154], ["C", "2i", 0.1109, 0.41, 0.3186], ["C", "2i", 0.1313, 0.2232, 0.8551], ["C", "2i", 0.144, 0.7895, 0.9764], ["C", "2i", 0.1587, 0.3658, 0.1328], ["C", "2i", 0.1992, 0.7297, 0.808], ["C", "2i", 0.2131, 0.2993, 0.9487], ["C", "2i", 0.226, 0.8695, 0.0729], ["C", "2i", 0.24, 0.8609, 0.4489], ["C", "2i", 0.2716, 0.227, 0.7631], ["C", "2i", 0.2931, 0.6667, 0.43], ["H", "2i", 0.0815, 0.8625, 0.4447], ["H", "2i", 0.1483, 0.917, 0.2172], ["H", "2i", 0.2218, 0.3141, 0.7232], ["H", "2i", 0.2258, 0.5967, 0.4805], ["H", "2i", 0.2582, 0.105, 0.7243], ["H", "2i", 0.2934, 0.9171, 0.5149], ["H", "2i", 0.304, 0.4231, 0.1429], ["H", "2i", 0.3105, 0.9297, 0.3995], ["H", "2i", 0.3595, 0.3552, 0.9559], ["H", "2i", 0.3717, 0.9267, 0.0812], ["H", "2i", 0.4246, 0.2644, 0.7831], ["H", "2i", 0.4531, 0.6636, 0.4327], ["O", "2i", 0.1007, 0.3105, 0.3823], ["O", "2i", 0.2044, 0.5859, 0.3303], ["N", "2i", 0.2826, 0.7956, 0.8963], ["Cl", "2i", 0.3867, 0.734, 0.709]]}}, "values": {"formation_energy_eV_per_atom": -0.185, "energy_above_hull_meV_per_atom": 226, "cohesive_energy_eV_per_atom": 5.01, "band_gap_eV": 3.07, "gap_is_direct": true, "least_direct_gap_eV": 3.07, "density_g_per_cm3": 1.51, "volume_Å3_per_atom": 9.45, "magnetic_order": "none", "covalent_groups_of_non_metals_per_formula_unit": {"C13H12ClNO2": 1}, "dimensions_of_bonding": 0, "is_polar": false, "nearest_neighbours_Å": {"C–H": 1.08, "C–O": 1.21, "C–N": 1.29, "C–C": 1.37, "C–Cl": 1.75}, "neighbours": {"C1, C2 and C5": "3 C at 1.38 to 1.50 Å", "C3, C7, C9 and C10": "1 H at 1.08 to 1.09 Å and 2 C at 1.37 to 1.42 Å (C–C–C 120 to 122°)", "C4": "2 O at 1.21 and 1.33 Å (125° apart) and 1 C at 1.49 Å", "C6": "1 N at 1.36 Å and 2 C at 1.41 and 1.42 Å", "C8": "1 N at 1.29 Å, 1 C at 1.42 Å (N–C–C 125°) and 1 Cl at 1.75 Å", "C11 and C12": "3 H at 1.09 Å and 1 C at 1.50 to 1.51 Å", "C13": "2 H at 1.09 Å (109° apart), 1 O at 1.46 Å and 1 C at 1.51 Å (O–C–C 107°)", "H1, H2, H3, H4, H5, H6, H7, H8, H9, H10, H11 and H12": "1 C at 1.08 to 1.09 Å", "O1": "1 C at 1.21 Å", "O2": "2 C at 1.33 and 1.46 Å (118° apart)", "N": "2 C at 1.29 and 1.36 Å (118° apart)", "Cl": "1 C at 1.75 Å"}, "lowest_mixture_of_other_formulas": [{"formula": "C", "share_of_atoms": 0.414}, {"formula": "H2O", "space_group": "R-3", "share_of_atoms": 0.207, "formation_energy_eV_per_atom": -1.067, "structure_is_from": "the Materials Project"}, {"formula": "NH4Cl", "space_group": "P-43m", "share_of_atoms": 0.207, "formation_energy_eV_per_atom": -0.706, "structure_is_from": "the Materials Project"}, {"formula": "CH4", "space_group": "I-43m", "share_of_atoms": 0.172, "formation_energy_eV_per_atom": -0.258, "structure_is_from": "the Materials Project"}], "energy_above_that_mixture_meV_per_atom": 226}, "measured": ["Measured at 150 K: a = 6.039 Å, b = 7.299 Å, c = 13.432 Å, α = 98.24°, β = 90.12° and γ = 96.43° (Hayour et al., Acta Crystallographica E, 2014; COD 2239837). The relaxed volume is 5.8% smaller. In the measured cell, the relaxed fractional coordinates put every atom but H within 0.14 Å of its measured place, and every H within 0.28 Å. A measured place of H is often rough, above all where it was found with X-rays, which hardly see H and put it too near the atom that it is bonded to."], "notes_on_the_results": {"notes": ["DFT reaches this structure both by itself and after a learned potential has taken the relaxation's first steps. No distortion of lower symmetry was looked for, except any that an order of spins or orbitals brings, so the crystal may be unstable against one.", "Its volume ends 6% smaller than in the measured structure from which it began. The calculation leaves out thermal and zero-point expansion.", "The strongest bonds, judged by their lengths, form separate C₁₃H₁₂O₂NCl groups, and the shortest contact between those is H–H at 2.29 Å. Between atoms other than H it is C–O at 3.21 Å.", "No moments survive from a start with parallel spins.", "The band gap is direct, at the zone-boundary point k = (0.5, 0, −0.5). The valence bands are as high at a point near k = (0.51, −0.23, 0.33), to within 0.01 eV. The conduction bands are as low at the zone-boundary point k = (0.5, 0, 0), to within 0.01 eV. Here k is in the reciprocal axes of the conventional cell."]}, "run_times": {"relaxation_and_ground_state": ["The learned potential PET-MAD, first guess at the structure, which DFT may not use (58 atoms): 52 s on 4 vCPUs (AMD EPYC).", "r²SCAN+rVV10 single point, 2 runs (58 atoms, 18 k-points, spin-polarised): 9 to 26 s each on 16 vCPUs.", "r²SCAN+rVV10 relaxation, 5 runs (58 atoms): from 11 s (80 k-points, 2 steps) to 66 s (18 k-points, 15 steps) on 16 vCPUs, summing to 2.1 min.", "r²SCAN+rVV10 single point with band energies, 3 runs (58 atoms, 18 k-points): from 7 s (bands at 30 k-points) to 31 s (bands at 80 k-points) on 16 vCPUs, summing to 49 s.", "Together these used 60 vCPU-minutes."]}}